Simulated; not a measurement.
{"formula": "ScNiAl4", "space_group": "Cmcm", "property": "Bader charges", "method": {"name": "r²SCAN, with Bader's analysis of the density", "program": "our DFT code", "known_error": "In our tests on over 100 crystals, our DFT code's and VASP's mean charges of an element differed by 0.01 e in the median, and by about 0.3 e at most, in perchlorates, where our DFT code's match a calculation with all the electrons."}, "notes": ["Sites are numbered by element in the order of the structure's list, and are given only where an element's atoms differ by 0.05 e or more.", "A Bader charge is not an oxidation state: in a salt it's usually smaller, and in an alloy it also counts how the atoms share the space.", "Our own script averages the atoms' charges, and gives any maximum of the density on a bond between two like atoms of a non-metal or metalloid to those atoms.", "Electrons between the atoms, as in an electride, count as an atom's unless the density has a maximum there."], "values": {"mean_charges_e": {"Sc": 1.47, "Ni": -3.84, "Al": 0.59}, "charges_of_unlike_sites_e": {"Al1": -0.43, "Al2": 0.31, "Al3": 1.25}, "mean_basin_volumes_Å3": {"Sc": 12.0, "Ni": 28.0, "Al": 14.0}}, "structure": {"cell": {"a": 3.955, "b": 14.855, "c": 6.54}, "sites": [["Sc", "4c", 0, 0.378, 0.25], ["Ni", "4c", 0, 0.728, 0.25], ["Al", "4a", 0, 0, 0], ["Al", "4c", 0, 0.5728, 0.25], ["Al", "8f", 0, 0.1862, 0.0514]], "relaxed_in": "r²SCAN", "starting_structure": "a calculated one from the Alexandria database"}, "ground_state": {"method": "r²SCAN", "program": "our DFT code", "energy_above_hull_meV_per_atom": 32, "magnetic_order": "none"}, "run_times": {"this_property": ["Our DFT code, r²SCAN single point with Bader charges (12 atoms, 480 k-points): 14 s on 16 vCPUs (AMD EPYC)."]}}